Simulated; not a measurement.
{"formula": "PbCPH6Br3", "space_group": "Pm", "property": "refractive index and optical absorption", "method": {"name": "r²SCAN with spin–orbit coupling, by independent particles, with the shift that would give HSE06's gap without the coupling, and without excitons, local fields or phonons", "program": "dft", "known_error": "In our tests it missed 15 measured gaps of compounds of Tl, Pb or Bi by 0.4 eV on average, mostly too low, and eight refractive indices were 4% too high."}, "notes": ["Each transition is smeared by 0.1 eV, which limits how well an onset is placed.", "Local fields, which are strong in a molecule or a molecular ion, would lower the index most along its bonds, and can halve the birefringence.", "If this is a halide perovskite, its gap with the coupling is far too narrow: in our tests by 0.5 eV with germanium, and in static cubic cells by 1.1 to 2.1 with tin and 1.5 with lead.", "The remaining notes are on the crystal's structure and ground state.", "Without spin–orbit coupling, the gap in r²SCAN+rVV10 of a halide of Tl or Pb is typically about 10% too narrow.", "With spin–orbit coupling a gap in r²SCAN+rVV10 is usually too narrow, so it needn't be nearer the real one than the gap without."], "caution": "Some of these results are doubtful; see the notes after them.", "structure": {"cell": {"a": 5.966, "b": 6.052, "c": 5.995, "beta": 95.6}, "sites": [["Pb", "1a", 0, 0, 0], ["C", "1b", 0.387, 0.5, 0.5996], ["P", "1b", 0.5944, 0.5, 0.405], ["H", "1b", 0.2211, 0.5, 0.5058], ["H", "1b", 0.8104, 0.5, 0.518], ["H", "2c", 0.4077, 0.3523, 0.7038], ["H", "2c", 0.5726, 0.3126, 0.2667], ["Br", "1a", 0.5, 0, -0.0234], ["Br", "1a", 0.9652, 0, 0.5088], ["Br", "1b", 0.9966, 0.5, 0.0268]], "relaxed_in": "r²SCAN+rVV10", "starting_structure": "a calculated one from the Alexandria database"}, "values": {"refractive_index_at_long_wavelengths": 2.18, "electronic_permittivity": 4.76, "refractive_index_at_589_nm": 2.44, "refractive_index_at_589_nm_by_polarisation": {"at 38° from a": 2.37, "along b": 2.45, "at 32° from c": 2.51}, "birefringence_at_long_wavelengths": 0.091, "birefringence_at_589_nm": 0.139, "abbe_number": null, "onset_of_direct_absorption_at_1_per_μm_eV": 1.36, "onset_above_band_gap_eV": 0.09, "onset_of_direct_absorption_at_10_per_μm_eV": 2.62, "direct_absorption_at_589_nm_per_μm": 2.7, "efficiency_of_an_ideal_solar_cell_0.5_μm_thick_by_direct_absorption_percent": 28.0}, "ground_state": {"method": "r²SCAN+rVV10", "program": "dft", "energy_above_hull_meV_per_atom": 3, "magnetic_order": "none"}, "notes_on_the_results": {"notes": ["Every transition is moved up by 0.26 eV, which without the coupling would make the least direct gap 2.45 eV, as in HSE06. The coupling narrows r²SCAN's least direct gap by 1.16 eV, to 1.03 eV, which the shift makes 1.28 eV. It narrows r²SCAN's band gap by 1.17 eV, and the same change turns the 2.45 eV in HSE06 into 1.27 eV.", "The polarisations' onsets lie close together: their spread, from where one reaches 1 per μm to where all do, is 0.04 eV.", "Up to 8 eV, the mean ε₂, smoothed by 0.1 eV, has peaks of 5.1 at 4.1 eV and 3.4 at 6.8 eV.", "Light of 589 nm lies above the direct gap, so the index there is the real part of a complex one, which we haven't tested and which can change fast with the wavelength. The mean index rises by 0.1967 from 656 to 486 nm, for an Abbe number of 7.4, which doesn't count, since the crystal absorbs at or near those wavelengths.", "Sunlight (AM1.5G) offers 36.5 mA/cm² above the band gap of 1.27 eV, of which a film 500 nm thick on a mirror, with no reflection at its front, absorbs 31.2. With only the radiative loss of a perfect absorber with that gap, a film's efficiency would be 28.0%.", "Without the coupling, by the same functional and shift, absorption would reach 1 per μm at 2.56 eV, which is 0.11 eV above its band gap of 2.45 eV; the spread between polarisations would be 0.20 eV; the index at 589 nm would be 2.25; a film's efficiency would be 11.5%.", "The remaining notes are on the crystal's structure and ground state.", "The crystal's strongest bonds, judged by their lengths, formed layers before its relaxation, and now form a three-dimensional network."]}, "run_times": {"this_property": ["r²SCAN single point, 2 runs (12 atoms): 14 s (48 k-points) and 33 s (168 k-points) on 4 vCPUs (Intel Xeon).", "r²SCAN single point with band energies (12 atoms, 48 k-points, bands at 115 k-points): 13 s on 16 vCPUs (Intel Xeon).", "r²SCAN single point with band energies (12 atoms, 48 k-points, bands at 5 k-points): 9 s on 4 vCPUs (Intel Xeon).", "HSE06 single point with band energies (12 atoms, 54 k-points, bands at 2 k-points): 17 s on 16 vCPUs (Intel Xeon).", "r²SCAN+SOC single point with band energies (12 atoms, 48 k-points, with a search for the band edges over many further k-points): 40 s on 16 vCPUs (Intel Xeon).", "r²SCAN+SOC single point with independent-particle optics (12 atoms, 90 k-points, 2,430-point k-mesh for the optics, 138 bands): 7.4 min on 16 vCPUs (Intel Xeon).", "r²SCAN single point with independent-particle optics (12 atoms, 90 k-points, 2,430-point k-mesh for the optics, 69 bands): 94 s on 16 vCPUs (Intel Xeon).", "r²SCAN single point with independent-particle optics (12 atoms, 90 k-points, 69 bands, k·p interpolation between the k-points): 96 s on 4 vCPUs (Intel Xeon).", "Together these used 2.9 vCPU-hours."]}}